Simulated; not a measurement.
{"formula": "Hf2Se3S3", "space_group": "Pm", "property": "orbital make-up of the electronic states", "method": {"name": "r²SCAN+rVV10, with Löwdin's projections of the states", "program": "our DFT code", "known_error": "In our tests on 61 crystals, our DFT code and VASP agreed within 0.05 eV on a centre and 1 point on a share nine times in ten, but another choice of orbitals often changes a share by 10 to 60% of itself, and typically moves a centre by 0.1 eV, or by 0.3 for an early metal's d and 0.7 for a metal's p."}, "notes": ["Our DFT code projects the states on free atoms' orbitals, made orthogonal by Löwdin's method, and our own script averages over energy, so counts and shares are approximate.", "A shell's centre is the mean energy of the middle 80% of its filled states, over all its element's atoms, and its marks are the means around their 10% and 90% points. Its count includes its share of the bonds, so a formally empty shell has one too.", "Energies are from the valence-band top, and states are counted down to −17 eV. A shell may have gaps between its marks, so its centre is a mean and needn't be a level. Weight in a distant band can pull a mark far out, and the centre too.", "The shares of the highest filled and the lowest empty state are means over any states that are degenerate with them. Those within 0.3 eV can differ, since a flatter band nearby can outweigh that state.", "The rest of the states lies in shells that aren't named, such as most elements' outer s, or in no orbital, as between the atoms. Most metals' empty p shells aren't projected on, so their neighbours' counts and shares take in part of that weight.", "These states are calculated without spin–orbit coupling, which would split Hf 5d and Se 4p."], "caution": "The crystal's structure or ground state is in some doubt; see the notes after the results.", "structure": {"cell": {"a": 5.304, "b": 3.669, "c": 9.308, "beta": 97.9}, "sites": [["Hf", "1a", 0, 0, 0], ["Hf", "1b", 0.425, 0.5, 0.6785], ["Se", "1a", 0.1709, 0, 0.4957], ["Se", "1a", 0.4748, 0, 0.8953], ["Se", "1b", 0.9495, 0.5, 0.7838], ["S", "1a", 0.5958, 0, 0.5216], ["S", "1b", 0.238, 0.5, 0.1625], ["S", "1b", 0.8454, 0.5, 0.1655]], "relaxed_in": "r²SCAN+rVV10", "starting_structure": "a calculated one from the Materials Project"}, "values": {"filled_shells": {"Hf 5d": {"electrons_per_atom": 2.8, "centre_eV": null, "lower_mark_eV": null, "upper_mark_eV": -1.2}, "Se 4p": {"electrons_per_atom": 4.4, "centre_eV": -2.93, "lower_mark_eV": -5.4, "upper_mark_eV": -1.1}, "S 3p": {"electrons_per_atom": 4.3, "centre_eV": -3.77, "lower_mark_eV": -6.8, "upper_mark_eV": -1.3}}, "shares_within_0.3_eV_of_the_valence_band_top_percent": {"Se 4p": 75, "Hf 5d": 12, "S 3p": 11, "the rest": 2}, "shares_within_0.3_eV_of_the_conduction_band_bottom_percent": {"S 3p": 32, "Se 4p": 31, "Hf 5d": 25, "the rest": 11}, "shares_of_the_highest_filled_state_percent": {"Se 4p": 84, "Hf 5d": 7, "S 3p": 7, "the rest": 1}, "shares_of_the_lowest_empty_state_percent": {"S 3p": 39, "Se 4p": 37, "Hf 5d": 13, "the rest": 11}}, "ground_state": {"method": "r²SCAN+rVV10", "program": "our DFT code", "energy_above_hull_meV_per_atom": 63, "magnetic_order": "none"}, "notes_on_the_results": {"notes": ["Part of Hf 5d lies far down, among the s bands, which pull its lower mark down to −11.8 eV, and can pull its centre too, which comes out at −3.80 eV, so neither is given as a value.", "The remaining notes are on the crystal's structure and ground state.", "At its size, the gap in r²SCAN+rVV10 is typically 20 to 40% too narrow, by our tests, and can be under half the real one."]}, "run_times": {"this_property": ["Our DFT code, r²SCAN+rVV10 single point with density of states (8 atoms, 192 k-points, 990-point k-mesh for the density of states): 40 s on 16 vCPUs (AMD EPYC)."]}}